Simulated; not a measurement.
{"material": "amorphous SiO₂/largely crystalline HfO₂ with an oxide layer of 50% Rb and 50% Ta", "family": "dipole layers between amorphous silica and largely crystalline hafnia", "design": {"dopant": "Rb", "codopant": "Ta", "share": 50}, "added_cations_1e14_per_cm2": {"Rb": 3.63, "Ta": 3.63}, "method": "Learned potentials made this structure. NEP89 quenched the two films, and PET-MAD relaxed them, and then, with every mass set to 25 u, melted the middle of the stack at 5000 K, held it at 3200 K for 4.5 ps, cooled it to 1400 K in 9 ps and then to 100 K, and relaxed it. r²SCAN at 500 eV (PAW, Γ point, dipole correction) then relaxed it for up to 12 steps, towards 0.12 eV/Å. Atoms tagged 0 stayed where the potentials put them, and those tagged 2 moved as one body. The undoped stacks' and crystalline oxides' values were calculated beforehand in the DFT code, with the same PAW files. A threshold shift is the vacuum step of a blank, which is the same stack with a layer of HfO₂, less this stack's.", "check_against_measurements": "This method missed its check: for six elements, differences between mean shifts were 0.32 V off, where 0.25 was allowed and predicting no change gives 0.44. That supports a large change's direction, and not its size. The other quantities are unchecked. No measured shift was compared for Rb.", "limits": "There is no silicon channel, gate metal or fixed charge, and the layer was put at the interface by hand. The potentials have no explicit long-range electrostatics. PET-MAD's energies favour large dipoles more than r²SCAN's do, so it probably exaggerates differences between layers. The slab's free faces can set its gap. The melt's height is fixed by an assumed volume for each oxide, which the added thickness mostly repeats.", "note": "This is one small glass. Its step scatters from glass to glass by 0.6 to 1.2 V, depending on the layer, so only the mean of many is a prediction. A state's shares are as the DFT code divides it among the atoms, and another division would give other shares.", "zero_of_the_shifts": "The blank only adds HfO₂ to HfO₂, which should shift nothing, yet its vacuum step lies 0.26 ± 0.05 V from that of the stack with no layer, for an unknown cause. So the zero of these shifts is unsure by about that much, and those from the blank were mostly more negative than the measured ones.", "threshold_shift_of_all_cells_V": {"mean": -1.18, "standard_error": 0.084, "cells": 128, "mean_from_the_stack_with_no_layer": -0.916}, "r2SCAN": {"vacuum_step_hafnia_less_silica_eV": -0.949, "slab_gap_eV": 3.952, "highest_filled_state_shares": {"O": 0.91, "Si": 0.04, "Hf": 0.0, "Rb": 0.05, "Ta": 0.0}, "lowest_empty_state_shares": {"O": 0.39, "Si": 0.0, "Hf": 0.61, "Rb": 0.0, "Ta": 0.0}, "threshold_shift_V": -0.078, "largest_force_left_eV_per_angstrom": 0.175, "dopants": {"Rb": {"effective_coordination_number": 7.04, "oxygen_bond_angstrom": 2.98, "share_of_its_oxygens_on_Si": 0.47, "share_of_its_oxygens_on_Hf": 0.53}, "Ta": {"effective_coordination_number": 4.62, "oxygen_bond_angstrom": 1.901, "share_of_its_oxygens_on_Si": 0.29, "share_of_its_oxygens_on_Hf": 0.59}}, "Si_O_Si_bridges": 44, "oxygens_on_one_Si": 8, "O_O_bonds": 0}, "structure_from_the_learned_potentials": {"cell_angstrom": [10.5, 10.5, 30.0], "elements": "O Si O Si O O O O O O Si O Si O O O O Si O Si O O O Si O O Si O O O O Si Si Si O O Si O Si O O O O O O O Si Si Si O Si O Si Si O Si O O O O Si O Si Si O O O O O O Si O O Hf O O O O O O O Hf O O Hf O O Hf Hf Hf Hf O O O O O Hf O O O O O Hf O Hf Hf Hf O Hf O Hf Hf O O O Hf O Hf Hf O O O O Hf O O O O O O Hf O O Hf O O Hf O O Hf Hf O O O O Rb O O O Ta O O Rb Ta Ta O Rb O O O O O Ta Rb", "tags": "10001100010110110101101110011001111100011100111000100111100001000000010011211212221112221112221121211221212112211211211221221222211222112112221111111111111111111111", "positions_angstrom": [[7.973, 2.294, 12.059], [8.499, 0.38, 6.658], [6.005, 5.307, 8.251], [9.253, 5.872, 7.193], [5.36, 1.984, 11.986], [6.786, 3.553, 10.24], [2.183, 1.842, 8.439], [8.112, 10.235, 8.102], [0.698, 2.908, 6.519], [5.952, 9.098, 9.585], [9.8, 2.844, 7.366], [7.175, 5.867, 13.085], [1.021, 1.993, 9.591], [5.594, 0.103, 7.632], [1.57, 3.338, 10.322], [8.136, 0.332, 13.834], [1.512, 9.627, 8.108], [6.62, 8.158, 10.689], [10.091, 1.973, 8.702], [9.284, 7.195, 10.062], [4.209, 4.08, 9.796], [7.318, 10.379, 5.646], [6.794, 0.973, 9.98], [2.81, 4.357, 10.552], [6.14, 8.377, 12.281], [7.854, 5.862, 6.361], [1.434, 7.113, 6.344], [8.358, 2.764, 14.713], [2.75, 8.302, 10.079], [1.994, 0.681, 6.079], [9.397, 4.352, 7.732], [1.774, 7.171, 10.77], [8.678, 1.805, 13.411], [8.762, 6.323, 12.797], [10.229, 5.566, 18.85], [10.37, 9.809, 12.636], [5.011, 2.874, 6.443], [5.503, 6.865, 6.143], [4.252, 7.87, 6.151], [8.198, 8.351, 10.407], [0.99, 0.905, 10.807], [10.255, 1.902, 13.016], [9.069, 6.907, 8.457], [4.816, 9.271, 5.435], [0.295, 7.669, 10.386], [6.056, 6.6, 10.768], [3.01, 5.903, 13.059], [2.5, 8.381, 8.499], [2.096, 2.129, 6.835], [8.59, 2.023, 6.636], [0.691, 0.699, 12.437], [5.71, 4.23, 5.862], [5.738, 3.947, 9.127], [5.953, 6.705, 12.426], [4.585, 6.339, 13.166], [6.653, 2.156, 11.132], [8.98, 6.058, 11.18], [1.685, 7.072, 7.964], [0.053, 6.23, 6.225], [9.991, 10.393, 6.352], [1.025, 9.971, 6.578], [2.173, 5.772, 10.101], [6.66, 10.376, 8.814], [6.28, 5.552, 6.65], [3.852, 8.416, 7.618], [5.303, 1.534, 5.561], [3.381, 3.003, 6.409], [5.571, 2.79, 7.988], [1.128, 8.597, 5.749], [2.163, 7.105, 12.331], [5.718, 0.02, 6.009], [2.946, 6.941, 5.658], [0.094, 8.074, 15.068], [5.21, 5.53, 17.472], [6.512, 9.211, 22.745], [3.591, 6.332, 18.601], [4.799, 0.996, 17.276], [6.51, 3.964, 22.746], [1.548, 4.668, 20.933], [8.263, 3.638, 24.557], [8.262, 8.889, 24.558], [4.76, 5.078, 23.04], [2.271, 3.641, 18.806], [1.168, 9.778, 20.941], [6.445, 3.393, 20.508], [10.011, 9.212, 22.742], [1.269, 1.196, 24.505], [8.261, 10.327, 23.032], [2.873, 3.115, 20.702], [3.172, 8.402, 20.592], [8.37, 5.415, 19.168], [10.014, 1.237, 22.55], [4.763, 1.196, 24.504], [3.008, 3.965, 22.747], [6.302, 4.781, 19.053], [2.383, 5.676, 14.494], [4.762, 10.326, 23.032], [1.426, 7.375, 20.154], [1.259, 3.636, 24.565], [8.167, 4.372, 20.893], [8.197, 7.18, 20.248], [6.511, 6.488, 22.555], [3.011, 7.742, 24.136], [4.819, 7.256, 16.472], [3.011, 2.489, 24.132], [3.152, 7.924, 17.191], [10.012, 2.491, 24.133], [2.776, 9.374, 15.794], [0.593, 6.233, 15.23], [1.257, 8.889, 24.559], [1.261, 5.076, 23.039], [6.616, 8.317, 20.8], [6.598, 9.202, 18.821], [3.014, 1.242, 22.544], [3.057, 1.934, 15.379], [10.129, 8.509, 20.624], [4.757, 3.636, 24.56], [1.661, 5.611, 19.035], [3.269, 2.31, 17.399], [10.014, 3.961, 22.746], [8.254, 1.199, 24.502], [1.563, 6.649, 17.06], [1.267, 6.448, 24.508], [1.26, 10.328, 23.031], [8.145, 9.169, 16.053], [3.016, 6.492, 22.552], [3.01, 9.216, 22.75], [10.011, 6.488, 22.555], [8.263, 6.448, 24.51], [8.338, 9.634, 21.018], [5.103, 0.359, 19.095], [6.51, 1.238, 22.546], [4.762, 8.885, 24.558], [6.512, 7.74, 24.137], [3.507, 9.169, 18.772], [4.824, 9.936, 20.963], [10.012, 7.744, 24.134], [6.501, 1.671, 19.638], [6.652, 4.839, 16.041], [6.509, 2.49, 24.13], [8.263, 5.078, 23.037], [4.762, 6.445, 24.514], [4.87, 7.409, 20.699], [4.599, 4.006, 20.965], [9.934, 5.639, 13.614], [4.96, 3.457, 14.166], [9.657, 8.93, 18.663], [8.668, 7.892, 13.239], [8.391, 3.538, 17.918], [9.409, 9.359, 14.248], [3.586, 1.629, 19.529], [7.675, 6.73, 17.652], [9.971, 1.452, 19.181], [1.852, 0.471, 15.441], [8.063, 8.528, 17.762], [4.159, 4.046, 16.903], [5.55, 10.066, 14.829], [9.71, 5.142, 16.156], [1.603, 1.113, 17.232], [10.483, 0.2, 15.21], [2.006, 0.572, 13.358], [3.039, 4.54, 12.165], [8.274, 4.011, 16.146], [3.842, 0.029, 11.29]]}, "structure_after_r2SCAN": {"cell_angstrom": [10.5, 10.5, 30.0], "elements": "O Si O Si O O O O O O Si O Si O O O O Si O Si O O O Si O O Si O O O O Si Si Si O O Si O Si O O O O O O O Si Si Si O Si O Si Si O Si O O O O Si O Si Si O O O O O O Si O O Hf O O O O O O O Hf O O Hf O O Hf Hf Hf Hf O O O O O Hf O O O O O Hf O Hf Hf Hf O Hf O Hf Hf O O O Hf O Hf Hf O O O O Hf O O O O O O Hf O O Hf O O Hf O O Hf Hf O O O O Rb O O O Ta O O Rb Ta Ta O Rb O O O O O Ta Rb", "tags": "10001100010110110101101110011001111100011100111000100111100001000000010011211212221112221112221121211221212112211211211221221222211222112112221111111111111111111111", "positions_angstrom": [[8.2, 2.182, 11.884], [8.499, 0.38, 6.658], [6.005, 5.307, 8.251], [9.253, 5.872, 7.193], [5.578, 1.874, 12.09], [6.77, 3.56, 10.266], [2.183, 1.842, 8.439], [8.112, 10.235, 8.102], [0.698, 2.908, 6.519], [5.992, 9.097, 9.593], [9.8, 2.844, 7.366], [7.228, 5.826, 13.042], [1.016, 1.978, 9.582], [5.594, 0.103, 7.632], [1.556, 3.327, 10.315], [8.406, 0.102, 13.586], [1.512, 9.627, 8.108], [6.68, 8.148, 10.679], [10.091, 1.973, 8.702], [9.324, 7.153, 10.068], [4.199, 4.032, 9.768], [7.318, 10.379, 5.646], [6.777, 1.01, 9.919], [2.805, 4.342, 10.52], [6.239, 8.346, 12.276], [7.854, 5.862, 6.361], [1.434, 7.113, 6.344], [8.411, 2.466, 14.565], [2.779, 8.303, 10.078], [1.994, 0.681, 6.079], [9.397, 4.352, 7.732], [1.806, 7.167, 10.764], [8.853, 1.612, 13.24], [8.838, 6.218, 12.801], [10.778, 4.882, 18.665], [10.695, 9.605, 12.572], [5.011, 2.874, 6.443], [5.503, 6.865, 6.143], [4.252, 7.87, 6.151], [8.255, 8.322, 10.408], [1.066, 0.831, 10.727], [10.444, 1.743, 12.944], [9.069, 6.907, 8.457], [4.816, 9.271, 5.435], [0.333, 7.647, 10.357], [6.115, 6.592, 10.729], [3.076, 5.859, 13.0], [2.5, 8.381, 8.499], [2.096, 2.129, 6.835], [8.59, 2.023, 6.636], [0.894, 0.553, 12.366], [5.71, 4.23, 5.862], [5.738, 3.947, 9.127], [6.026, 6.684, 12.388], [4.637, 6.316, 13.079], [6.773, 2.133, 11.121], [9.075, 5.986, 11.173], [1.685, 7.072, 7.964], [0.053, 6.23, 6.225], [9.991, 10.393, 6.352], [1.025, 9.971, 6.578], [2.205, 5.77, 10.076], [6.66, 10.376, 8.814], [6.28, 5.552, 6.65], [3.852, 8.416, 7.618], [5.303, 1.534, 5.561], [3.381, 3.003, 6.409], [5.571, 2.79, 7.988], [1.128, 8.597, 5.749], [2.178, 7.048, 12.324], [5.718, 0.02, 6.009], [2.946, 6.941, 5.658], [0.115, 7.818, 15.186], [5.637, 5.297, 17.326], [7.136, 8.847, 22.529], [4.034, 6.106, 18.46], [5.333, 0.676, 17.085], [7.133, 3.6, 22.53], [2.144, 4.326, 20.75], [8.886, 3.274, 24.341], [8.885, 8.526, 24.342], [5.383, 4.715, 22.824], [2.897, 3.348, 18.631], [1.818, 9.517, 20.726], [7.054, 3.178, 20.2], [10.634, 8.848, 22.525], [1.892, 0.832, 24.289], [8.884, 9.963, 22.816], [3.498, 2.792, 20.496], [3.791, 8.002, 20.348], [8.944, 5.226, 18.937], [10.637, 0.874, 22.334], [5.386, 0.832, 24.288], [3.632, 3.602, 22.531], [6.861, 4.726, 18.875], [2.498, 5.572, 14.443], [5.386, 9.962, 22.816], [1.922, 7.066, 19.972], [1.882, 3.272, 24.349], [8.755, 4.132, 20.652], [8.879, 6.958, 20.002], [7.135, 6.125, 22.339], [3.634, 7.378, 23.92], [5.143, 6.918, 16.226], [3.634, 2.125, 23.916], [3.534, 7.662, 16.985], [10.635, 2.128, 23.917], [3.081, 9.109, 15.596], [0.74, 5.985, 15.276], [1.88, 8.525, 24.343], [1.884, 4.713, 22.823], [7.221, 8.028, 20.576], [7.182, 8.883, 18.623], [3.637, 0.878, 22.328], [3.587, 1.611, 15.205], [10.745, 8.344, 20.369], [5.38, 3.272, 24.344], [2.151, 5.279, 18.889], [3.806, 1.979, 17.222], [10.638, 3.597, 22.53], [8.877, 0.835, 24.286], [1.898, 6.421, 16.987], [1.891, 6.085, 24.292], [1.883, 9.964, 22.815], [8.457, 9.225, 15.916], [3.639, 6.128, 22.336], [3.633, 8.853, 22.534], [10.634, 6.124, 22.339], [8.886, 6.084, 24.294], [8.93, 9.38, 20.806], [5.67, 0.047, 18.895], [7.133, 0.875, 22.33], [5.386, 8.522, 24.342], [7.135, 7.376, 23.921], [4.047, 8.855, 18.556], [5.438, 9.559, 20.737], [10.635, 7.38, 23.918], [7.011, 1.404, 19.44], [7.209, 4.786, 15.979], [7.132, 2.127, 23.914], [8.886, 4.714, 22.821], [5.385, 6.082, 24.298], [5.516, 7.061, 20.455], [5.216, 3.714, 20.724], [9.906, 5.464, 13.704], [5.248, 3.545, 14.056], [10.285, 8.891, 18.441], [8.847, 7.792, 13.18], [8.655, 3.186, 17.796], [9.686, 9.203, 14.192], [4.117, 1.271, 19.333], [8.655, 6.59, 17.335], [10.588, 1.473, 19.107], [2.244, 0.256, 15.263], [8.712, 8.41, 17.54], [4.734, 3.724, 16.772], [5.816, 10.179, 14.496], [10.336, 4.412, 16.061], [2.051, 0.917, 17.047], [10.852, 0.005, 15.084], [2.276, 0.51, 13.191], [3.084, 4.494, 12.119], [8.652, 3.665, 16.028], [3.907, 0.319, 10.855]]}, "run_times": ["melt and quench of 2 cells with the learned potential PET-MAD, 64 runs (164 atoms): 2,657 to 6,683 s each on 4 vCPUs (AMD EPYC, Intel Xeon).", "r²SCAN relaxation, 128 runs (164 atoms): 102 to 1,099 s each on 16 vCPUs (AMD EPYC, Intel Xeon).", "HSE06 single point, 4 runs (164 atoms): 450 to 1,037 s each on 16 vCPUs (AMD EPYC, Intel Xeon)."]}